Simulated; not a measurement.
{"formula": "CsHf2(PO4)3", "space_group": "R-3c", "property": "dielectric response", "method": {"name": "r²SCAN perturbation theory, at 0 K", "program": "dft", "known_error": "In our tests against measurements, in r²SCAN, electronic permittivities under 5, in transition metals' compounds, were typically 10% off (4 crystals), and static ones under 20 were 4% off (85, mostly measured at room temperature)."}, "notes": ["The indices and the reflectance, at normal incidence, hold well below the gap and above the vibrations, and the polarisability is by Clausius and Mossotti's relation. A single permittivity is a mean over directions, and the single index and the reflectance follow from the mean electronic permittivity. The principal indices are listed lowest first, and the birefringence is their spread.", "Tensors have x along a and y in the plane of a and b, and a Born tensor is that of the atom at its site's listed position, with a row for each direction of the field. An element's sites are numbered in the structure's order.", "The listed frequencies are harmonic, at Γ and transverse, with each degenerate set given once. Stability away from Γ wasn't calculated.", "The values leave out spin–orbit coupling.", "The remaining notes are on the crystal's structure and ground state.", "The gap in r²SCAN is typically 20 to 30% too narrow, by our tests."], "structure": {"cell": {"a": 8.573, "c": 24.964}, "sites": [["Cs", "6b", 0, 0, 0], ["Hf", "12c", 0, 0, 0.1532], ["P", "18e", 0.2823, 0, 0.25], ["O", "36f", 0.0261, 0.2044, 0.8963], ["O", "36f", 0.0682, 0.2177, 0.203]], "relaxed_in": "r²SCAN", "starting_structure": "a calculated one from the Materials Cloud three-dimensional crystals database, as copied in the data set Massive Atomic Diversity"}, "values": {"static_permittivity": 8.65, "electronic_permittivity": 2.9, "ionic_permittivity": 5.75, "refractive_index": 1.7, "principal_refractive_indices": [1.688, 1.688, 1.729], "birefringence": 0.041, "reflectance_below_the_gap": 0.067, "electronic_polarisability_Å3_per_formula_unit": 24.5, "static_permittivity_tensor": [[8.42, 0, 0], [0, 8.42, 0], [0, 0, 9.11]], "electronic_permittivity_tensor": [[2.85, 0, 0], [0, 2.85, 0], [0, 0, 2.99]], "born_charges_e": [{"site": "Cs", "mean": 1.38, "tensor": [[1.26, -0.01, 0], [0.01, 1.26, 0], [0, 0, 1.62]]}, {"site": "Hf", "mean": 5.49, "tensor": [[5.25, -0.27, 0], [0.27, 5.25, 0], [0, 0, 5.98]]}, {"site": "P", "mean": 4.26, "tensor": [[4.48, 0, 0], [0, 4.04, -0.66], [0, -0.47, 4.27]]}, {"site": "O1", "mean": -2.17, "tensor": [[-1.4, 0.77, 0.48], [0.85, -3.13, -1.12], [0.51, -1.07, -1.99]]}, {"site": "O2", "mean": -2.02, "tensor": [[-1.49, 0.56, 0.67], [0.49, -2.16, -1.06], [0.61, -1.0, -2.41]]}], "infrared_active_frequencies_cm-1": [47, 55, 111, 122, 141, 149, 158, 199, 207, 217, 228, 292, 304, 306, 381, 424, 553, 556, 556, 628, 630, 1004, 1013, 1031, 1046, 1053, 1186], "permittivity_that_each_adds": [0.0, 0.46, 0.01, 0.0, 0.0, 0.11, 0.25, 0.98, 0.14, 0.3, 0.8, 0.68, 0.25, 0.67, 0.05, 0.06, 0.02, 0.01, 0.02, 0.01, 0.03, 0.54, 0.06, 0.28, 0.01, 0.0, 0.01], "other_optical_frequencies_cm-1": [65, 98, 105, 107, 110, 130, 147, 159, 167, 173, 182, 193, 205, 226, 230, 271, 292, 293, 307, 371, 395, 422, 423, 438, 447, 453, 551, 569, 572, 575, 576, 630, 641, 1015, 1016, 1021, 1028, 1034, 1050, 1055, 1081, 1197, 1227], "highest_polar_longitudinal_frequency_cm-1": 1210}, "ground_state": {"method": "r²SCAN", "program": "dft", "energy_above_hull_meV_per_atom": 0, "magnetic_order": "none"}, "notes_on_the_results": {"notes": ["Of the 5.75 that the ions add to the mean permittivity, 0.98 comes from the vibration at 199 cm⁻¹ (kinetic energy 74% O and 19% Hf), 0.80 from that at 228 cm⁻¹ (72% O and 23% Hf) and 0.68 from that at 292 cm⁻¹ (79% O and 11% P). The lowest vibration that adds 0.1 or more is at 55 cm⁻¹ (83% Cs and 11% Hf), and adds 0.46. The polar vibrations' mean frequency, weighted by what each adds and taken over inverse squares, is 156 cm⁻¹.", "The lowest optical vibration's kinetic energy is 96% Cs, and the highest one's 65% O and 35% P.", "The structure's symmetry forbids piezoelectricity."]}, "run_times": {"this_property": ["r²SCAN DFPT Γ-point phonons, permittivity and Born charges with their ground state (36 atoms, 25 k-points, further k-points of its own for the field's response): 2.3 min on 16 vCPUs (Intel Xeon)."]}}